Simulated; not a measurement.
{"formula": "VSe2", "space_group": "P-3m1", "property": "the elastic constants, and the bulk, shear and Young's moduli", "method": {"name": "small strains, starting from the crystal as relaxed in revPBE+D3", "program": "our DFT code", "run_in": "revPBE+D3", "as_run": ["Our DFT code strained the relaxed crystal, in revPBE+D3."], "by_quantity": ["bulk modulus: revPBE+D3, Hill's mean"], "in_general": "The cell is strained slightly along each independent direction, its atoms are relaxed, and the elastic constants are read from the stresses, in the ground state's own method and magnetic order. The moduli are Hill's means for a dense polycrystal at 0 K. They say how a perfect crystal gives at first, and nothing of when it yields or breaks. Our DFT code, VASP or ABINIT gives the forces and stresses, and our own scripts fit the constants to them. Outside our DFT code they also relax the atoms, and they correct VASP's stress for its cutoff.", "caveats": ["The ground state's runs didn't search the filling of the open d or f shell, so a state of lower energy, perhaps with a gap, may have been missed."]}, "notes": ["Our DFT code strained the relaxed crystal, in revPBE+D3."], "structure": {"cell": {"a": 3.275, "c": 5.777}, "sites": [["V", "1a", 0, 0, 0], ["Se", "2d", "1/3", "2/3", 0.2719]], "relaxed_in": "revPBE+D3", "starting_structure": "a calculated one from the Materials Project"}, "values": {"bulk_modulus_in_GPa": 58, "shear_modulus_in_GPa": 46, "Young's_modulus_in_GPa": 110}, "notes_on_the_results": {"notes": ["Elastic constants in GPa (atoms relaxed under strains of about 2%, x along a and y in the plane of a and b): C₁₁ = 156, C₁₂ = 22.0, C₁₃ = 27.8, C₃₃ = 77.8, C₄₄ = 40.2, C₁₄ = −16.6.", "A polycrystal, by Hill's mean: bulk modulus 58.0 GPa, shear modulus 46.4 GPa, Young's modulus 110 GPa, Poisson's ratio 0.18."]}, "run_times": {"this_calculation": ["Our DFT code, revPBE+D3 relaxation in a fixed cell for the elastic constants, 6 runs (6 atoms, 2,646 k-points, spin-polarised): from 12 s (2 steps) to 3.9 min (4 steps) on 16 vCPUs, summing to 11 min."]}}